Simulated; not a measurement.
{"formula": "TmPO4", "space_group": "I4_1/amd", "property": "the electronic and static permittivities, Born charges and optical vibrations at Γ", "method": {"name": "the dielectric response, starting from the crystal as relaxed in r²SCAN+D3", "program": "our DFT code", "run_in": "r²SCAN+D3", "as_run": ["Our DFT code calculated the response to a field and the vibrations at Γ by perturbation theory in r²SCAN+D3, for the relaxed crystal."], "by_quantity": ["birefringence: r²SCAN+D3, of the electrons alone, at long wavelengths; in size", "refractive index: r²SCAN+D3, of the electrons alone, at long wavelengths"], "in_general": "Perturbation theory gives the electronic permittivity and, except in most magnets, the Born charges. Where it can't take the ground state's functional, another stands in. Harmonic vibrations give the ions' part. Against measurements, r²SCAN's electronic permittivity was typically 5% off (HSE06's 2%), at worst 31% high or 66% low, and the top frequency 3%. Across 120 crystals, r²SCAN's static permittivity was typically 4% off below 20, and 21% above. Our DFT code gives the electrons' response and force constants. A repeat uses VASP. Our own scripts take slopes where runs give only forces or Berry phases, impose symmetry and sum rules, find the modes, and apply Gonze and Lee's formulas.", "caveats": ["Our PAW files hold the 4f electrons of Tm in the core, as those of a trivalent ion, so its 4f moments and levels are left out unless a method treats that shell by name."]}, "notes": ["Our DFT code calculated the response to a field and the vibrations at Γ by perturbation theory in r²SCAN+D3, for the relaxed crystal."], "structure": {"origin_choice": 2, "cell": {"a": 6.78, "c": 5.938}, "sites": [["Tm", "4a", 0, 0.75, 0.125], ["P", "4b", 0, 0.25, 0.375], ["O", "16h", 0, 0.0731, 0.2129]], "relaxed_in": "r²SCAN+D3", "starting_structure": "a measured one from the Crystallography Open Database"}, "values": {"electronic_permittivity": 3.12, "static_permittivity": 8.4, "refractive_index": 1.766, "birefringence": 0.092, "lowest_optical_vibration_at_Γ_in_cm⁻¹": 116, "highest_vibration_at_Γ_without_the_longitudinal_shift_in_cm⁻¹": 1076, "highest_vibration_at_Γ_with_the_longitudinal_shift_in_cm⁻¹": 1201}, "notes_on_the_results": {"notes": ["Electronic permittivity ε∞, with the ions held: 3.01 in the plane of a and b and 3.34 along c, with a mean of 3.12. Well below the gap and above the vibrations, the mean gives a refractive index of 1.766, and the birefringence is 0.092, with the higher index for a field along c.", "Born charges in e, as means over directions: Tm +3.90, P +3.72 (principal values +3.41, +3.41 and +4.35), O −1.91 (principal values −2.88, −1.78 and −1.05).", "Static permittivity, with the ions free and the cell held: 7.93 in the plane of a and b and 9.21 along c, with a mean of 8.36. Of the 5.24 that the ions add to the mean, 2.44 comes from the vibration at 208 cm⁻¹ (kinetic energy 49% O, 34% Tm and 17% P), 1.57 from that at 269 cm⁻¹ (55% O, 35% Tm and 10% P) and 0.53 from that at 1001 cm⁻¹ (59% O and 41% P). The polar vibrations' mean frequency, weighted by what each adds and taken over inverse squares, is 254 cm⁻¹.", "Optical vibrations at Γ, without the longitudinal shift, run from 116 to 1076 cm⁻¹, and number 33. The lowest one's kinetic energy is 100% O, and the highest one's 61% O and 39% P. With the field that a long polar wave brings, the highest frequency in any direction is 1201 cm⁻¹, and that vibration's kinetic energy is 53% O and 47% P."]}, "run_times": {"this_calculation": ["Our DFT code, r²SCAN+D3 DFPT Γ-point phonons, permittivity and Born charges with their ground state (12 atoms, 4×4×4 k-mesh): 37 s on 16 vCPUs (AMD EPYC)."]}}